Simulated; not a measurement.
{"formula": "CrF3·9H2O", "space_group": "R3", "property": "band gap", "method": {"name": "HSE06, without phonons or spin–orbit coupling", "program": "dft", "known_error": "In our tests on 44 magnetic insulators of 3d metals, HSE06 missed the measured gap, mostly an edge of absorption, by 0.7 eV on average, and was usually too wide."}, "notes": ["Excitations within a partly filled d shell can absorb light far below this gap.", "Coordinates of k are in the reciprocal axes of the conventional cell.", "The remaining notes are on the crystal's structure and ground state.", "r²SCAN+U+rVV10 can choose the wrong magnetic order, or give one to a crystal that really has none."], "caution": "The crystal's structure or ground state is in some doubt; see the notes after the results.", "structure": {"cell": {"a": 10.603, "c": 8.226}, "sites": [["Cr", "3a", 0, 0, 0], ["O", "9b", -0.0036, 0.1517, 0.1345], ["O", "9b", 0.1535, 0.1559, 0.868], ["O", "9b", 0.1852, 0.4285, 0.1001], ["H", "9b", 0.0451, 0.8551, 0.758], ["H", "9b", 0.0771, 0.4821, 0.7847], ["H", "9b", 0.1447, 0.4807, 0.162], ["H", "9b", 0.1484, 0.739, 0.5563], ["H", "9b", 0.1772, 0.7202, 0.1528], ["H", "9b", 0.1833, 0.0441, 0.2466], ["F", "9b", 0.0858, 0.5719, 0.2496]], "relaxed_in": "r²SCAN+U+rVV10 (U = 1 eV on Cr)", "starting_structure": "a calculated one from the Materials Project"}, "values": {"band_gap_eV": 6.06, "gap_type": "direct", "valence_top_at": "zone-boundary point k = (0.5, 0, 0.5)", "conduction_bottom_at": "zone-boundary point k = (0.5, 0, 0.5)", "least_direct_gap_eV": 6.06, "sizes_of_the_largest_moments_within_atomic_spheres_μB": {"Cr": 2.45}}, "ground_state": {"method": "r²SCAN+U+rVV10", "program": "dft", "energy_above_hull_meV_per_atom": 5, "band_gap_eV": 4.34, "magnetic_order": "ferromagnetic", "kind_of_order_is_decided_in_this_method": false}, "notes_on_the_results": {"notes": ["Both edges belong to the majority spin.", "The valence bands are as high at the zone-boundary point k = (0.5, 0.5, 0), to within 0.01 eV.", "The remaining notes are on the crystal's structure and ground state.", "The magnetic order is undecided, since the lowest states are too close to rank with confidence."]}, "run_times": {"this_property": ["HSE06 single point with band energies (31 atoms, 3×3×3 k-mesh, bands at 3 k-points, spin-polarised): 40 s on 16 vCPUs (AMD EPYC)."]}}